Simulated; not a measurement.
{"formula": "CdSiAs2", "space_group": "I-42d", "property": "the electronic and static permittivities, Born charges and optical vibrations at Γ", "method": {"name": "a repeat of the dielectric response, starting from the crystal as relaxed in r²SCAN", "program": "VASP 6.6.1", "run_in": "r²SCAN", "the_first_calculation_was_run_in": "r²SCAN", "as_run": ["VASP calculated the response to a field from finite fields, and the vibrations at Γ from displacements in r²SCAN, for the crystal as our DFT code relaxed it."], "by_quantity": ["birefringence: r²SCAN, of the electrons alone, at long wavelengths; in size", "refractive index: r²SCAN, of the electrons alone, at long wavelengths"], "the_first_calculation_in_general": "Perturbation theory gives the electronic permittivity and, except in most magnets, the Born charges. Where it can't take the ground state's functional, another stands in. Harmonic vibrations give the ions' part. Against measurements, r²SCAN's electronic permittivity was typically 5% off (HSE06's 2%), at worst 31% high or 66% low, and the top frequency 3%. Across 120 crystals, r²SCAN's static permittivity was typically 4% off below 20, and 21% above. Our DFT code gives the electrons' response and force constants. A repeat uses VASP. Our own scripts take slopes where runs give only forces or Berry phases, impose symmetry and sum rules, find the modes, and apply Gonze and Lee's formulas.", "caveats": ["VASP's response to a field is on a fixed k-mesh, and unlike our DFT code's has no test of its own error."]}, "notes": ["VASP calculated the response to a field from finite fields, and the vibrations at Γ from displacements in r²SCAN, for the crystal as our DFT code relaxed it.", "VASP's response to a field is on a fixed k-mesh, and unlike our DFT code's has no test of its own error. We set its finite fields up to 2.5 times as strong as those from which VASP warns of tunnelling."], "values": {"electronic_permittivity": 11.34, "static_permittivity": 13.8, "refractive_index": 3.368, "birefringence": 0.007, "lowest_optical_vibration_at_Γ_in_cm⁻¹": 52, "highest_vibration_at_Γ_without_the_longitudinal_shift_in_cm⁻¹": 386, "highest_vibration_at_Γ_with_the_longitudinal_shift_in_cm⁻¹": 399}, "structure": {"cell": {"a": 5.918, "c": 10.934}, "sites": [["Cd", "4a", 0, 0, 0], ["Si", "4b", 0, 0, 0.5], ["As", "8d", 0.2905, 0.25, 0.125]], "relaxed_in": "r²SCAN", "starting_structure": "a calculated one from the Materials Project"}, "notes_on_the_results": {"notes": ["Electronic permittivity ε∞, with the ions held: 11.36 in the plane of a and b and 11.31 along c, with a mean of 11.34. Well below the gap and above the vibrations, the mean gives a refractive index of 3.368, and the birefringence is 0.007, with the lower index for a field along c.", "Born charges in e, as means over directions: Cd +2.17 (principal values +1.80, +2.35 and +2.35), Si +2.00, As −2.09 (principal values −2.29, −2.14 and −1.83).", "Static permittivity, with the ions free and the cell held: 14.0 in the plane of a and b and 13.4 along c, with a mean of 13.8. Of the 2.45 that the ions add to the mean, 0.53 comes from the vibration at 386 cm⁻¹ (kinetic energy 80% Si and 20% As), 0.51 from that at 115 cm⁻¹ (51% As, 33% Cd and 16% Si) and 0.43 from that at 178 cm⁻¹ (59% As and 32% Cd). The lowest vibration that adds 0.1 or more is at 83 cm⁻¹ (43% Cd, 39% As and 18% Si), and adds 0.15. The polar vibrations' mean frequency, weighted by what each adds and taken over inverse squares, is 161 cm⁻¹. That leaves out those under 83 cm⁻¹, which together add only 0.08.", "Optical vibrations at Γ, without the longitudinal shift, in cm⁻¹: 52* (×2), 77, 83*, 115* (×2), 178* (×2), 182, 193* (×2), 194, 200*, 213, 221, 367*, 367* (×2), 380, 386* (×2). Those marked * are infrared-active. The lowest one's kinetic energy is 65% Cd and 34% As, and the highest one's 80% Si and 20% As. With the field that a long polar wave brings, the highest frequency in any direction is 399 cm⁻¹."]}, "run_times": {"this_calculation": ["VASP, r²SCAN finite-field permittivity and Born charges with their ground state (8 atoms, 6×6×6 k-mesh): 67 min on 32 vCPUs (AMD EPYC).", "VASP, r²SCAN forces in one displaced cell for Γ phonons, 7 runs (8 atoms, 147 k-points): 90 s to 3.0 min each on 16 vCPUs, summing to 18 min.", "Together these used 40 vCPU-hours."]}}